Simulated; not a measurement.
{"formula": "CaPt2Al9", "space_group": "I4_1/amd", "property": "relaxed structure and formation energy", "method": {"name": "r²SCAN", "program": "dft", "known_error": "On alloys and other crystals with few anions or none in our tests, it missed measured formation enthalpies by 0.05 eV per atom and volumes by 1.5% on average. Its competing phases and elements may have used any of our builds. Put on one zero, their energies agreed within 0.13 meV per atom in nine of ten, but about one magnetic run in fifty ended in another state."}, "notes": ["A learned potential took the relaxation's first steps, and DFT finished it. No distortion of lower symmetry was looked for, except any that an order of spins or orbitals brings, so the crystal may be unstable against one.", "The values with spin–orbit coupling rest on a further run, with no atom moved. All the others leave it out.", "The hull is built from a list of measured and predicted phases of these elements, in the same method. Most of those were relaxed by a learned potential and then loosely by DFT, which in a few left the potential's cell as it was.", "In our tests the cohesive energies of 22 transition metals missed by 0.4 eV per atom on average, and a compound carries its elements' errors in proportion.", "The states at the Fermi level are averaged over about 0.1 eV.", "A label such as Al1 counts that element's sites, in the structure's order.", "The formation energy is relative to fcc Ca, fcc Pt and fcc Al.", "Our list of phases has no other structure of this formula, so none was compared."], "structure": {"origin_choice": 2, "cell": {"a": 10.721, "c": 7.063}, "sites": [["Ca", "4a", 0, 0.75, 0.125], ["Pt", "8d", 0, 0, 0.5], ["Al", "4b", 0, 0.25, 0.375], ["Al", "32i", 0.1218, 0.0492, 0.1804]], "relaxed_in": "r²SCAN", "before_relaxation": {"source": "a calculated one from the Alexandria database", "space_group": "I4_1/amd", "origin_choice": 2, "cell": {"a": 10.695, "c": 7.271}, "sites": [["Ca", "4a", 0, 0.75, 0.125], ["Pt", "8d", 0, 0, 0.5], ["Al", "4b", 0, 0.25, 0.375], ["Al", "32i", 0.122, 0.0476, 0.1805]]}}, "values": {"formation_energy_eV_per_atom": -0.539, "energy_above_hull_meV_per_atom": 90, "cohesive_energy_eV_per_atom": 4.35, "band_gap_eV": 0.0, "states_at_fermi_level_per_eV_per_atom": 0.3, "unenhanced_sommerfeld_coefficient_mJ_per_K2_per_mol_of_atoms": 0.72, "density_g_per_cm3": 5.51, "volume_Å3_per_atom": 16.91, "magnetic_order": "none", "formation_energy_with_spin_orbit_eV_per_atom": -0.534, "band_gap_with_spin_orbit_eV": 0.0, "states_at_fermi_level_with_spin_orbit_per_eV_per_atom": 0.3, "dimensions_of_bonding": 3, "is_polar": false, "nearest_neighbours_Å": {"Pt–Al": 2.6, "Ca–Al": 3.32}, "neighbours": {"Ca": "18 Al (8 at 3.32, 8 at 3.49 and 2 at 3.53 Å)", "Pt": "10 Al (4 at 2.60, 4 at 2.66 and 2 at 2.82 Å)", "Al1": "4 Pt at 2.82 Å, 8 Al at 2.87 Å and 2 Ca at 3.53 Å", "Al2": "2 Pt at 2.60 and 2.66 Å, 8 Al at 2.61 to 3.00 Å and 2 Ca at 3.32 and 3.49 Å"}, "shortest_distances_of_other_pairs_Å": {"Ca–Pt": 3.77}, "lowest_mixture_of_other_formulas": [{"formula": "Ca2Pt3Al9", "space_group": "Cmcm", "share_of_atoms": 0.583, "formation_energy_eV_per_atom": -0.869}, {"formula": "Al", "share_of_atoms": 0.266}, {"formula": "Pt8Al21", "space_group": "I4_1/a", "share_of_atoms": 0.151, "formation_energy_eV_per_atom": -0.809, "structure_is_from": "the Materials Project"}], "energy_above_that_mixture_meV_per_atom": 90}, "notes_on_the_results": {"notes": ["No moments survive from a start with parallel spins."]}, "run_times": {"relaxation_and_ground_state": ["The learned potential PET-MAD, first guess at the structure, which DFT may not use (24 atoms): 13 s on 4 vCPUs (AMD EPYC).", "r²SCAN single point, 2 runs (24 atoms): 9 s (96 k-points, light settings) and 16 s (32 k-points, spin-polarised) on 4 vCPUs (Intel Xeon).", "r²SCAN single point, 2 runs (24 atoms): 12 s (256 k-points) and 15 s (96 k-points, spin-polarised, light settings) on 16 vCPUs (Intel Xeon).", "r²SCAN relaxation (24 atoms, 96 k-points, 5 steps): 12 s on 16 vCPUs (Intel Xeon).", "r²SCAN single point with band energies (24 atoms, 108 k-points, bands at 72 k-points): 9 s on 16 vCPUs (AMD EPYC).", "r²SCAN single point with density of states (24 atoms, 45 k-points, 360-point k-mesh for the density of states): 13 s on 16 vCPUs (Intel Xeon).", "r²SCAN+SOC single point with density of states (24 atoms, 45 k-points, 360-point k-mesh for the density of states): 77 s on 16 vCPUs (Intel Xeon).", "Together these used 39 vCPU-minutes."]}}